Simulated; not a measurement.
{"formula": "C20H22N2O10", "space_group": "P-1", "property": "electric field gradients and quadrupole couplings", "method": {"name": "r²SCAN+rVV10", "program": "dft", "known_error": "In our tests on 74 crystals, 83 quadrupole couplings of various elements lay typically 10% from the measured ones, and within 25% four times in five, though small ones can be far off."}, "notes": ["The gradients are for atoms at rest. Vzz is the tensor's principal value of largest size. A coupling is the size of eQVzz/h, for the isotope's tabulated quadrupole moment Q (Stone, IAEA, INDC(NDS)-0833, 2021). A site's number counts its element's sites in the structure's order.", "Our tests had no ²H, and no ¹⁴N in a molecule. Where water or a CH₃, NH₃ or NH₄ group turns, a measured coupling is an average, and can be far smaller.", "The remaining notes are on the crystal's structure and ground state.", "In a crystal of molecules, the gap in r²SCAN+rVV10 was typically 35 to 45% narrower than by G₀W₀ in our tests."], "caution": "Some of these results are doubtful; see the notes after them.", "values": {"sites": {"C1": {"Vzz_1e21_V_per_m2": 3.98, "asymmetry": 0.31}, "C2": {"Vzz_1e21_V_per_m2": -0.91, "asymmetry": 0.45}, "C3": {"Vzz_1e21_V_per_m2": -1.59, "asymmetry": 0.17}, "C4": {"Vzz_1e21_V_per_m2": 3.26, "asymmetry": 0.42}, "C5": {"Vzz_1e21_V_per_m2": 3.89, "asymmetry": 0.17}, "C6": {"Vzz_1e21_V_per_m2": 3.26, "asymmetry": 0.26}, "C7": {"Vzz_1e21_V_per_m2": 3.9, "asymmetry": 0.85}, "C8": {"Vzz_1e21_V_per_m2": -3.49, "asymmetry": 0.81}, "C9": {"Vzz_1e21_V_per_m2": -3.64, "asymmetry": 0.77}, "C10": {"Vzz_1e21_V_per_m2": 3.1, "asymmetry": 0.18}, "H1": {"Vzz_1e21_V_per_m2": 2.82, "asymmetry": 0.04, "isotope": "2H", "quadrupole_coupling_size_MHz": 0.195, "highest_NQR_line_MHz": 0.148}, "H2": {"Vzz_1e21_V_per_m2": 2.73, "asymmetry": 0.08, "isotope": "2H", "quadrupole_coupling_size_MHz": 0.188, "highest_NQR_line_MHz": 0.145}, "H3": {"Vzz_1e21_V_per_m2": 2.7, "asymmetry": 0.07, "isotope": "2H", "quadrupole_coupling_size_MHz": 0.187, "highest_NQR_line_MHz": 0.144}, "H4": {"Vzz_1e21_V_per_m2": 3.13, "asymmetry": 0.15, "isotope": "2H", "quadrupole_coupling_size_MHz": 0.216, "highest_NQR_line_MHz": 0.171}, "H5": {"Vzz_1e21_V_per_m2": 3.56, "asymmetry": 0.13, "isotope": "2H", "quadrupole_coupling_size_MHz": 0.246, "highest_NQR_line_MHz": 0.192}, "H6": {"Vzz_1e21_V_per_m2": 2.64, "asymmetry": 0.03, "isotope": "2H", "quadrupole_coupling_size_MHz": 0.182, "highest_NQR_line_MHz": 0.138}, "H7": {"Vzz_1e21_V_per_m2": 2.69, "asymmetry": 0.06, "isotope": "2H", "quadrupole_coupling_size_MHz": 0.186, "highest_NQR_line_MHz": 0.142}, "H8": {"Vzz_1e21_V_per_m2": 1.9, "asymmetry": 0.16, "isotope": "2H", "quadrupole_coupling_size_MHz": 0.131, "highest_NQR_line_MHz": 0.104}, "H9": {"Vzz_1e21_V_per_m2": 2.57, "asymmetry": 0.07, "isotope": "2H", "quadrupole_coupling_size_MHz": 0.178, "highest_NQR_line_MHz": 0.136}, "H10": {"Vzz_1e21_V_per_m2": 2.73, "asymmetry": 0.06, "isotope": "2H", "quadrupole_coupling_size_MHz": 0.189, "highest_NQR_line_MHz": 0.144}, "H11": {"Vzz_1e21_V_per_m2": 2.19, "asymmetry": 0.16, "isotope": "2H", "quadrupole_coupling_size_MHz": 0.152, "highest_NQR_line_MHz": 0.12}, "O1": {"Vzz_1e21_V_per_m2": -12.2, "asymmetry": 0.68, "isotope": "17O", "quadrupole_coupling_size_MHz": 7.57, "highest_NQR_line_MHz": 2.11}, "O2": {"Vzz_1e21_V_per_m2": -12.5, "asymmetry": 0.46, "isotope": "17O", "quadrupole_coupling_size_MHz": 7.75, "highest_NQR_line_MHz": 2.24}, "O3": {"Vzz_1e21_V_per_m2": -13.2, "asymmetry": 0.75, "isotope": "17O", "quadrupole_coupling_size_MHz": 8.17, "highest_NQR_line_MHz": 2.25}, "O4": {"Vzz_1e21_V_per_m2": 12.0, "asymmetry": 0.17, "isotope": "17O", "quadrupole_coupling_size_MHz": 7.43, "highest_NQR_line_MHz": 2.22}, "O5": {"Vzz_1e21_V_per_m2": -14.1, "asymmetry": 0.15, "isotope": "17O", "quadrupole_coupling_size_MHz": 8.76, "highest_NQR_line_MHz": 2.62}, "N": {"Vzz_1e21_V_per_m2": 2.09, "asymmetry": 0.74, "Vzz_axis": "at 86° to the line to its nearest atom, an H", "isotope": "14N", "quadrupole_coupling_size_MHz": 1.03, "highest_NQR_line_MHz": 0.967}}}, "structure": {"cell": {"a": 5.97, "b": 8.72, "c": 9.649, "alpha": 68.91, "beta": 79.18, "gamma": 84.53}, "sites": [["C", "2i", -0.0063, 0.3824, 0.3129], ["C", "2i", 0.0553, 0.3777, 0.5762], ["C", "2i", 0.0862, 0.5592, 0.5554], ["C", "2i", 0.0752, 0.9625, 0.0467], ["C", "2i", 0.2633, 0.8549, 1.0156], ["C", "2i", 0.2945, 0.8032, 0.8912], ["C", "2i", 0.2755, 0.2908, 0.5421], ["C", "2i", 0.3858, 0.2905, 0.9189], ["C", "2i", 0.4865, 0.7113, 0.8646], ["C", "2i", 0.4254, 0.8026, 0.1126], ["H", "2i", 0.0423, 0.6924, 0.3158], ["H", "2i", 0.0623, 0.9823, 0.1529], ["H", "2i", 0.1733, 0.8331, 0.814], ["H", "2i", 0.1776, 0.8815, 0.4931], ["H", "2i", 0.2007, 0.058, 0.3732], ["H", "2i", 0.2635, 0.5943, 0.5132], ["H", "2i", 0.2517, 0.3337, 0.8511], ["H", "2i", 0.2111, 0.3969, 0.0752], ["H", "2i", 0.5238, 0.6712, 0.7683], ["H", "2i", 0.4042, 0.8382, 0.2109], ["H", "2i", 0.4625, 0.0976, 0.6136], ["O", "2i", 0.0063, 0.2277, 0.3458], ["O", "2i", 0.0379, 0.4853, 0.1817], ["O", "2i", 0.2727, 0.948, 0.3989], ["O", "2i", 0.3025, 0.1414, 0.64], ["O", "2i", 0.4199, 0.3556, 0.433], ["N", "2i", 0.3582, 0.3318, 0.0424]], "relaxed_in": "r²SCAN+rVV10", "starting_structure": "a measured one from the Crystallography Open Database"}, "ground_state": {"method": "r²SCAN+rVV10", "program": "dft", "energy_above_hull_meV_per_atom": 184, "magnetic_order": "none"}, "notes_on_the_results": {"notes": ["By Löwdin's projections, N's p orbital along the axis of Vzz holds 1.19 electrons, and the two across it 1.36 each on average. These counts move charge from anions to cations, so they compare only between sites with like neighbours, and to about 0.03 electron. In our tests an imbalance of under 0.2 electron followed the gradient poorly.", "Where the asymmetry is near 1, Vzz's sign and axis say little.", "The remaining notes are on the crystal's structure and ground state.", "The crystal's relaxation moved far from the starting structure.", "Its volume ends 9% smaller and its cell's b ends 7% shorter than in the measured structure from which it began. The calculation leaves out thermal and zero-point expansion."]}, "run_times": {"this_property": ["r²SCAN+rVV10 single point with electric field gradients (54 atoms, 96 k-points): 24 s on 16 vCPUs (AMD EPYC).", "r²SCAN+rVV10 single point (54 atoms, 96 k-points): 33 s on 16 vCPUs (AMD EPYC).", "Together these used 15 vCPU-minutes."]}}